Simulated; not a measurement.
{"formula": "Ti2V4Ge3C3", "space_group": "C2/c", "property": "relaxed structure and formation energy", "method": {"name": "r²SCAN", "program": "dft", "known_error": "On alloys and other crystals with few anions or none in our tests, it missed measured formation enthalpies by 0.05 eV per atom and volumes by 1.5% on average. Its competing phases and elements may have used any of our builds. Put on one zero, their energies agreed within 0.13 meV per atom in nine of ten, but about one magnetic run in fifty ended in another state."}, "notes": ["A learned potential took the relaxation's first steps, and DFT finished it. No distortion of lower symmetry was looked for, except any that an order of spins or orbitals brings, so the crystal may be unstable against one.", "The hull is built from a list of measured and predicted phases of these elements, in the same method. Most of those were relaxed by a learned potential and then loosely by DFT, which in a few left the potential's cell as it was.", "In our tests the cohesive energies of 22 transition metals missed by 0.4 eV per atom on average, and a compound carries its elements' errors in proportion.", "The states at the Fermi level are averaged over about 0.1 eV.", "A label such as V1 counts that element's sites, in the structure's order.", "The formation energy is relative to ω-Ti (lower in r²SCAN than its usual form), bcc V, diamond Ge and graphite.", "Our list of phases has no other structure of this formula, so none was compared."], "structure": {"cell": {"a": 9.045, "b": 5.23, "c": 12.749, "beta": 103.77}, "sites": [["Ti", "8f", 0.0503, 0.0823, 0.9043], ["V", "8f", 0.1121, 0.4145, 0.0853], ["V", "8f", 0.2224, 0.4176, 0.4146], ["Ge", "4e", 0, 0.5573, 0.25], ["Ge", "8f", 0.1797, 0.0958, 0.2504], ["C", "4c", 0.25, 0.25, 0], ["C", "8f", 0.084, 0.2522, 0.5]], "relaxed_in": "r²SCAN", "before_relaxation": {"source": "a calculated one from the Open Quantum Materials Database", "space_group": "C2/c", "cell": {"a": 9.054, "b": 5.232, "c": 12.861, "beta": 103.64}, "sites": [["Ti", "8f", 0.0504, 0.0823, 0.9047], ["V", "8f", 0.1118, 0.4139, 0.0849], ["V", "8f", 0.2229, 0.418, 0.415], ["Ge", "4e", 0, 0.5589, 0.25], ["Ge", "8f", 0.1786, 0.0939, 0.2505], ["C", "4c", 0.25, 0.25, 0], ["C", "8f", 0.0844, 0.2532, 0.5]]}}, "values": {"formation_energy_eV_per_atom": -0.654, "energy_above_hull_meV_per_atom": 3, "cohesive_energy_eV_per_atom": 5.87, "band_gap_eV": 0.0, "states_at_fermi_level_per_eV_per_atom": 0.56, "unenhanced_sommerfeld_coefficient_mJ_per_K2_per_mol_of_atoms": 1.33, "density_g_per_cm3": 6.28, "volume_Å3_per_atom": 12.2, "magnetic_order": "none", "dimensions_of_bonding": 3, "is_polar": false, "nearest_neighbours_Å": {"V–C": 2.03, "Ti–C": 2.11, "V–Ge": 2.64}, "neighbours": {"Ti": "3 C at 2.11 Å, 3 Ge (1 at 2.67 and 2 at 2.68 Å), 8 V at 2.84 to 3.03 Å and 1 Ti at 2.93 Å", "V1 and V2": "3 C at 2.03 to 2.04 Å, 3 Ge at 2.64 to 2.65 Å, 5 V at 2.74 to 3.03 Å and 4 Ti at 2.84 to 3.03 Å", "Ge1 and Ge2": "4 V at 2.64 to 2.65 Å, 2 Ti at 2.67 to 2.68 Å and 4 Ge at 2.91 Å", "C1 and C2": "4 V at 2.03 to 2.04 Å and 2 Ti at 2.11 Å [CV₄Ti₂ octahedron, angles 85 to 96°]"}, "lowest_mixture_of_other_formulas": [{"formula": "V2GeC", "space_group": "P6_3/mmc", "share_of_atoms": 0.528, "formation_energy_eV_per_atom": -0.536, "structure_is_from": "the Materials Project"}, {"formula": "Ti3GeC2", "space_group": "P6_3/mmc", "share_of_atoms": 0.333, "formation_energy_eV_per_atom": -0.951, "structure_is_from": "the Materials Project"}, {"formula": "V10Ge6C", "space_group": "P-31m", "share_of_atoms": 0.118, "formation_energy_eV_per_atom": -0.481, "structure_is_by_analogy": true}, {"formula": "Ge", "share_of_atoms": 0.021}], "energy_above_that_mixture_meV_per_atom": 3}, "notes_on_the_results": {"notes": ["Through its 3 C, Ti shares edges with 1 Ti and 2 V, and corners with 1 Ti (Ti–C–Ti 180°) and 8 V. Through its 3 C, each V shares edges with 1 Ti and 2 V, and corners with 4 Ti and 5 V (V–C–V 95 to 180°). That count leaves out Ge.", "No lower state came from starting with parallel or opposed spins."]}, "run_times": {"relaxation_and_ground_state": ["The learned potential PET-OMat, first guess at the structure, which DFT may not use (24 atoms): 10 s on 4 vCPUs (AMD EPYC).", "r²SCAN single point (24 atoms, 36 k-points, spin-polarised): 29 s on 4 vCPUs (Intel Xeon).", "r²SCAN single point, 12 runs: from 9 s (24 atoms, 120 k-points, spin-polarised, light settings) to 32 s (24 atoms, 120 k-points, light settings) on 16 vCPUs, summing to 4.0 min.", "r²SCAN relaxation (24 atoms, 144 k-points, 5 steps): 18 s on 16 vCPUs (AMD EPYC).", "r²SCAN single point with band energies (24 atoms, 160 k-points, bands at 201 k-points): 24 s on 16 vCPUs (AMD EPYC).", "Together these used 79 vCPU-minutes."]}}